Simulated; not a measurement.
{"formula": "CuIr2O6", "space_group": "P321", "property": "magnetic ground state among collinear orders", "method": {"name": "r²SCAN", "program": "The DFT code, and the DFT code for spin–orbit coupling, in r²SCAN's locally collinear form", "known_error": "On oxides and halides that come out as metals without a U in our tests, it told rightly whether a magnet has a net moment or is an antiferromagnet in 25 of 44, and gave moments to 32 of 38 that have no magnetic order. Its competing phases and elements may have used any of our builds. Put on one zero, their energies agreed within 0.13 meV per atom in nine of ten, but about one magnetic run in fifty ended in another state."}, "notes": ["The moments are spins alone, and a site's is that within a sphere whose radius is about 0.4 of its atom's shortest bond. That holds only a third to three quarters of a 4d or 5d ion's spin.", "A label such as Cu1 counts that element's sites, in the structure's order.", "The values with spin–orbit coupling rest on a further run, with no atom moved and the spins started along c. All the others leave it out.", "The polarisation is averaged over about 0.1 eV.", "r²SCAN binds monovalent Cu in oxides too weakly against divalent Cu and the metal, by about 0.1 eV for each Cu atom in our test against measurement. So it makes Cu₂O unstable against CuO and Cu, though the real one is stable.", "Without a U, r²SCAN can turn an insulating oxide or halide with moments into a metal.", "The magnetic orders were compared without spin–orbit coupling, which is strong on Ir, and can change which is lowest.", "r²SCAN can give a metal moments that are too large, or that the real one lacks, and can choose the wrong order."], "caution": "Some of these results are doubtful; see the notes after them.", "values": {"magnetic_order": "ferrimagnetic", "kind_of_order_is_decided_in_this_method": true, "net_moment_μB_per_formula_unit": 2.31, "magnetisation_T": 0.3, "site_moments_μB": {"Cu1": 0.81, "Cu2": [0.77, -0.68], "Ir1": 0.34, "Ir2": 0.35, "O1": 0.22, "O2": [0.23, 0.02], "O3": [0.23, 0.05]}, "spin_polarisation_at_fermi_level_percent": 31, "with_spin_orbit": {"sizes_of_spin_moments_μB": {"Cu": {"from": 0.75, "to": 0.84}, "Ir": 0.25, "O": {"from": 0.01, "to": 0.21}}, "net_spin_moment_μB_per_formula_unit": 1.79}, "without_it_on_the_same_k_points": {"sizes_of_spin_moments_μB": {"Cu": {"from": 0.7, "to": 0.83}, "Ir": 0.37, "O": {"from": 0.03, "to": 0.24}}, "net_spin_moment_μB_per_formula_unit": 2.41}, "list_of_orders": [{"order": "the ground state's order (spins opposed in half of the Cu2–Ir2 pairs at 2.93 Å, none of the Cu1–Ir1 pairs at 2.98 Å and none of the Ir1–Ir2 pairs at 3.57 Å)", "energy_meV_per_magnetic_atom": -21}, {"order": "spins opposed in 1/3 of the Cu2–Ir2 pairs at 2.93 Å, 1/3 of the Cu1–Ir1 pairs at 2.98 Å and 1/3 of the Ir1–Ir2 pairs at 3.57 Å", "energy_meV_per_magnetic_atom": -9.0}, {"order": "spins opposed in half of the Cu2–Ir2 pairs at 2.93 Å, 1/3 of the Cu1–Ir1 pairs at 2.98 Å and 4/9 of the Ir1–Ir2 pairs at 3.57 Å", "energy_meV_per_magnetic_atom": -2.4}, {"order": "parallel spins", "energy_meV_per_magnetic_atom": 0}, {"order": "spins opposed in all of the Cu2–Ir2 pairs at 2.93 Å, 1/3 of the Cu1–Ir1 pairs at 2.98 Å and 1/3 of the Ir1–Ir2 pairs at 3.57 Å", "energy_meV_per_magnetic_atom": 5.6}]}, "structure": {"cell": {"a": 8.588, "c": 4.263}, "sites": [["Cu", "1a", 0, 0, 0], ["Cu", "2d", "1/3", "2/3", 0.4965], ["Ir", "3e", 0.3467, 0, 0], ["Ir", "3f", 0.6804, 0, 0.5], ["O", "6g", 0.1046, 0.2227, 0.2403], ["O", "6g", 0.1108, 0.5699, 0.2504], ["O", "6g", 0.2149, 0.4432, 0.7401]], "relaxed_in": "r²SCAN", "starting_structure": "a calculated one from the Alexandria database"}, "ground_state": {"method": "r²SCAN", "program": "The DFT code, and the DFT code for spin–orbit coupling, in r²SCAN's locally collinear form", "energy_above_hull_meV_per_atom": 66}, "notes_on_the_results": {"notes": ["By their coarse meshes of k-points, the list's energies can be several meV off.", "The crystal lies 66 meV per atom above another structure of this formula, one built by analogy with a form of CuSb₂O₆, in space group P4_2/mnm.", "Spins are parallel out to 4.26 Å, and opposed in all of the Cu2–Cu2 pairs at 4.96 Å and in half of the Cu1–Cu2 pairs at 5.40 Å.", "This is the lowest state found from 64 collinear starts. The list's distances and energies, per Cu, are from rougher runs with fewer k-points, on the structure relaxed from parallel spins. With the two compared states relaxed and with the full k-points, this state lies 22 meV per Cu below parallel spins. The list leaves out further states, from +3.9 up.", "In its magnetic order, a distortion shifts atoms by up to 0.01 Å, which is averaged out in the structure that is given.", "With spin–orbit coupling, Ir's spin density can point many ways within each atom, and r²SCAN has no unique form for that. The run with it takes the locally collinear form, which follows the spin's direction at each point. The gap and Ir's spin can depend strongly on that choice, and on the code. The projected form, which is the DFT code's default and takes only the spin along one axis, tends to give narrower gaps, and the multicollinear form wider ones. None is known to be the most accurate.", "The integral of the spin density's size, whatever its direction, is 2.61 μB per formula unit with the coupling and 3.07 without it."]}}